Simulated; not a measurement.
{"formula": "CsSmGeSe4", "space_group": "P2_12_12_1", "property": "relaxed structure and ground state", "method": {"name": "RPBE", "program": "our DFT code", "in_general": "The crystal is relaxed with density functional theory in our DFT code, a plane-wave PAW code, using RPBE, a GGA functional, with spin. DFT starts from a learned potential's guess (PET-MAD or PET-OMat) where that lies near the starting structure, and from the starting structure too where the guess goes far. A few collinear magnetic orders are tried wherever a moment survives, and the relaxation keeps the starting symmetry unless such an order lowers it. All this is at 0 K, for perfectly ordered crystals, without zero-point energy, spin–orbit coupling, a Hubbard U or long-range dispersion forces.", "caveats": ["Sm's empty 4f level may really lie below the conduction band, and narrow the gap.", "Holding 4f in the core can leave false steps in formation energy against La and Lu, which keep it in the valence. We haven't measured them in RPBE. A frozen 4f shell overstates the lanthanides' contraction. In our r²SCAN tests against measured cells, insulators' volumes were typically 2% too large with Pr or Nd and 1 to 2% too small with Dy to Tm, against 0.5% too large with Y, La or Lu.", "Our PAW files hold the 4f electrons of Sm in the core, as those of a trivalent ion, so its 4f moments and levels are left out unless a method treats that shell by name."]}, "notes": ["Sm is calculated as trivalent, with its 4f electrons held in the core, so their moment and levels are left out. Its PAW file is pslibrary's, regenerated by Quantum ESPRESSO 7.5's atomic code with an added f projector that was set by agreement with VASP.", "Holding 4f in the core can leave false steps in formation energy against La and Lu, which keep it in the valence. We haven't measured them in RPBE. A frozen 4f shell overstates the lanthanides' contraction. In our r²SCAN tests against measured cells, insulators' volumes were typically 2% too large with Pr or Nd and 1 to 2% too small with Dy to Tm, against 0.5% too large with Y, La or Lu. Sm's empty 4f level may really lie below the conduction band, and narrow the gap."], "values": {"volume_Å3_per_atom": 35.64, "density_g_per_cm3": 4.47, "formation_energy_eV_per_atom": -1.135, "band_gap_eV": 1.75, "least_direct_gap_eV": 1.75, "magnetic_order_without_4f_moments": "none"}, "structure": {"cell": {"a": 7.002, "b": 7.318, "c": 19.474}, "sites": [["Cs", "4a", -0.0178, -0.0003, 0.0345], ["Sm", "4a", 0.2074, 0.5238, 0.7277], ["Ge", "4a", 0.2092, 0.0129, 0.33], ["Se", "4a", 0.0583, 0.7526, 0.8514], ["Se", "4a", 0.0616, 0.5067, 0.0965], ["Se", "4a", 0.0977, 0.2577, 0.8416], ["Se", "4a", 0.094, 0.0902, 0.2183]], "relaxed_in": "RPBE", "starting_structure": "a measured one from the Crystallography Open Database", "before_relaxation": {"space_group": "P2_12_12_1", "cell": {"a": 6.707, "b": 7.067, "c": 18.334}, "sites": [["Cs", "4a", 0.007, 0.0073, 0.0307], ["Sm", "4a", 0.2068, 0.5184, 0.7265], ["Ge", "4a", 0.2108, 0.0177, 0.3356], ["Se", "4a", 0.0556, 0.7395, 0.8564], ["Se", "4a", 0.0641, 0.5145, 0.0879], ["Se", "4a", 0.0958, 0.2576, 0.8492], ["Se", "4a", 0.1034, 0.0794, 0.2161]]}}, "measured": ["Measured at 298 K: a = 6.707 Å, b = 7.067 Å and c = 18.334 Å (Martin and Dorhout, Inorganic Chemistry, 2003; COD 4310304). The relaxed volume is 14.8% larger. In the measured cell, the relaxed fractional coordinates put every atom within 0.19 Å of its measured place. One Cs atom's nearest Ge in the measured crystal lies at 4.05 Å, and in the relaxed one those two lie 4.53 Å apart. Either the calculation or the measurement may be at fault, since published coordinates are often much less sure than the cell."], "notes_on_the_results": {"notes": ["Relaxed CsSmGeSe₄: space group P2_12_12_1, 28 atoms in the primitive cell, 35.64 Å³ per atom, 4.47 g/cm³", "Neighbours: Cs has 8 Se at 3.72 to 4.28 Å [1 more Se at 4.79 Å]. Sm has 7 Se at 3.02 to 3.15 Å. Ge has 4 Se at 2.38 to 2.41 Å [GeSe₄ tetrahedron, angles 101 to 118°]. Se1 and Se3 have 1 Ge at 2.40 to 2.41 Å, 2 Sm at 3.05 to 3.13 Å and 2 Cs at 4.03 to 4.28 Å. Se2 has 1 Ge at 2.38 Å, 1 Sm at 3.03 Å and 3 Cs (1 at 3.84, 1 at 3.90 and 1 at 3.94 Å). Se4 has 1 Ge at 2.39 Å, 2 Sm at 3.02 and 3.15 Å and 1 Cs at 3.72 Å. The shortest Sm–Ge distance is 3.67 Å.", "DFT ends in this structure both from the starting structure and from a learned potential's guess.", "Formation energy: −1.135 eV per atom, from bcc Cs (space group Im-3m), rhombohedral Sm (space group R-3m), Ge (space group Fd-3m) and trigonal Se (space group P3_121).", "Magnetism: no moments survive from a start with parallel spins. Sm's 4f moment is left out, since its 4f electrons are held in the core.", "Band gap (RPBE): 1.75 eV, direct, at Γ."]}, "run_times": {"this_calculation": ["The learned potential PET-OMat, first guess at the structure, which DFT may not use (28 atoms): 8 s on 4 vCPUs (AMD EPYC).", "Our DFT code, RPBE single point, 2 runs (28 atoms, 12 k-points, spin-polarised): 2.9 to 3.5 min each on 4 vCPUs (Intel Xeon).", "Our DFT code, RPBE relaxation, 4 runs (28 atoms): from 47 s (36 k-points, 2 steps) to 3.0 min (12 k-points, 8 steps) on 16 vCPUs, summing to 6.3 min.", "Our DFT code, RPBE relaxation (28 atoms, 8 k-points, 7 steps): 4.8 min on 4 vCPUs (Intel Xeon).", "Our DFT code, RPBE single point with band energies (28 atoms, 12 k-points, bands at 33 k-points): 1.7 min on 16 vCPUs (Intel Xeon).", "Our DFT code, RPBE single point with band energies (28 atoms, 12 k-points, bands at 4 k-points): 1.9 min on 4 vCPUs (Intel Xeon).", "Together these used 3.0 vCPU-hours."]}}